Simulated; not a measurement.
{"formula": "Cu2CoSnS4", "space_group": "I-42m", "property": "magnetic order and moments", "units": {"net spin moment": "μB per formula unit", "spin moment of Co": "μB"}, "notes": ["An atom's calculated moment is the spin within a sphere whose radius is about 0.4 of its shortest bond. That isn't what is measured: in an ionic crystal it leaves out part of the ion's spin, a tenth in one test. So no difference from a measured moment is worked out.", "The measured volume is a single paper's, mostly at room temperature, and other papers' can differ from it by 1 or 2%.", "A ground state's magnetic order is among collinear orders.", "A ground state's net spin moment is of the spins alone.", "A ground state's spin moment of Co is of the spin within an atomic sphere.", "A hybrid's magnetic order is among a few collinear orders from r²SCAN's search.", "The starting structure is a measured one from the Crystallography Open Database, with 8 atoms in the primitive cell.", "The ground states with a U are in PBE+U (U = 3.32 eV on Co).", "Each ground state has the lowest of a few collinear magnetic orders, which needn't be the real crystal's.", "A method without structure_from relaxed the crystal itself. Its time sums all of its runs on this crystal, with any search of magnetic orders. A method with structure_from starts from that ground state, whose runs its time leaves out, and so does one with relaxed_again_from, which then relaxes the crystal by its own method. Runs on elements and free atoms, which many crystals share, are mostly left out too. Machines differ, so like runs' times can differ severalfold. K-points are counted before symmetry."], "notes_on_several_methods": [{"methods": ["LDA", "AM05", "BLYP", "PBEsol", "optB86b-vdW", "optB88-vdW", "PBE+D3", "rev-vdW-DF2", "rVV10", "vdW-DF-cx", "vdW-DF2", "vdW-DF3-opt2"], "note": "The ground state's runs didn't search the filling of the open d or f shell, so a state of lower energy, perhaps with a gap, may have been missed."}], "calculated": {"the local density approximation": [{"method": "LDA", "program": "our DFT code", "qualified_as": {"net spin moment": "in its own antiferromagnetic order"}, "values": {"magnetic order": "antiferromagnetic", "net spin moment": 0.0, "spin moment of Co": 1.44}, "vCPU_hours": 1.7, "longest_run": "Our DFT code, LDA single point (16 atoms, 294 k-points, spin-polarised): 71 s on 4 vCPUs (Intel Xeon)"}], "GGAs": [{"method": "AM05", "program": "VASP 6.6.1", "qualified_as": {"net spin moment": "in its own antiferromagnetic order"}, "values": {"magnetic order": "antiferromagnetic", "net spin moment": 0.0, "spin moment of Co": 1.77}}, {"method": "BLYP", "program": "our DFT code", "qualified_as": {"net spin moment": "in its own antiferromagnetic order"}, "values": {"magnetic order": "antiferromagnetic", "net spin moment": 0.0, "spin moment of Co": 2.02}, "vCPU_hours": 1.1, "longest_run": "Our DFT code, BLYP single point with band energies (16 atoms, 300 k-points, bands at 183 k-points, spin-polarised): 81 s on 16 vCPUs (AMD EPYC)"}, {"method": "PBE", "program": "VASP 6.6.1", "qualified_as": {"net spin moment": "in its own antiferromagnetic order"}, "values": {"magnetic order": "antiferromagnetic", "net spin moment": 0.0, "spin moment of Co": 1.95}}, {"method": "PBE", "program": "our DFT code", "qualified_as": {"net spin moment": "in its own antiferromagnetic order"}, "values": {"magnetic order": "antiferromagnetic", "net spin moment": 0.0, "spin moment of Co": 1.94}, "vCPU_hours": 1.3, "longest_run": "Our DFT code, PBE single point (16 atoms, 100 k-points, spin-polarised, light settings): 50 s on 4 vCPUs (Intel Xeon)"}, {"method": "PBEsol", "program": "our DFT code", "qualified_as": {"net spin moment": "in its own antiferromagnetic order"}, "values": {"magnetic order": "antiferromagnetic", "net spin moment": 0.0, "spin moment of Co": 1.75}, "vCPU_hours": 1.5, "longest_run": "Our DFT code, PBEsol single point with band energies (16 atoms, 300 k-points, bands at 238 k-points, spin-polarised): 94 s on 16 vCPUs (Intel Xeon)"}, {"method": "PBEsol", "program": "VASP 6.6.1", "qualified_as": {"net spin moment": "in its own antiferromagnetic order"}, "values": {"magnetic order": "antiferromagnetic", "net spin moment": 0.0, "spin moment of Co": 1.76}}, {"method": "revPBE", "program": "our DFT code", "qualified_as": {"net spin moment": "in its own antiferromagnetic order"}, "values": {"magnetic order": "antiferromagnetic", "net spin moment": 0.0, "spin moment of Co": 2.03}, "vCPU_hours": 1.5, "longest_run": "Our DFT code, revPBE single point with band energies (16 atoms, 300 k-points, bands at 141 k-points, spin-polarised): 2.8 min on 16 vCPUs (Intel Xeon)"}, {"method": "RPBE", "program": "our DFT code", "qualified_as": {"net spin moment": "in its own antiferromagnetic order"}, "values": {"magnetic order": "antiferromagnetic", "net spin moment": 0.0, "spin moment of Co": 2.07}, "vCPU_hours": 0.95, "longest_run": "Our DFT code, RPBE relaxation (8 atoms, 245 k-points, spin-polarised, 6 steps): 52 s on 4 vCPUs (Intel Xeon)"}], "GGAs with dispersion forces": [{"method": "BEEF-vdW", "program": "VASP 6.6.1", "qualified_as": {"net spin moment": "in its own antiferromagnetic order"}, "caution": "Some of these results are doubtful; see the notes after them.", "values": {"magnetic order": "antiferromagnetic", "net spin moment": 0.0, "spin moment of Co": 2.09}, "notes_on_the_results": {"notes": ["By our own fit to the orders' energies, the couplings compete. So a non-collinear order, which this search leaves out, may be lower."]}}, {"method": "optB86b-vdW", "program": "VASP 6.6.1", "qualified_as": {"net spin moment": "in its own antiferromagnetic order"}, "values": {"magnetic order": "antiferromagnetic", "net spin moment": 0.0, "spin moment of Co": 1.88}}, {"method": "optB88-vdW", "program": "VASP 6.6.1", "qualified_as": {"net spin moment": "in its own antiferromagnetic order"}, "values": {"magnetic order": "antiferromagnetic", "net spin moment": 0.0, "spin moment of Co": 1.92}}, {"method": "PBE+D3", "program": "our DFT code", "qualified_as": {"net spin moment": "in its own antiferromagnetic order"}, "caution": "Some of these results are doubtful; see the notes after them.", "values": {"magnetic order": "antiferromagnetic", "net spin moment": 0.0, "spin moment of Co": 1.87}, "vCPU_hours": 1.2, "longest_run": "Our DFT code, PBE+D3 single point (16 atoms, 128 k-points, spin-polarised, light settings): 68 s on 4 vCPUs (Intel Xeon)", "notes_on_the_results": {"notes": ["D3's coefficients change steeply with this crystal's size, which may have given it a false cell, energy, modulus or magnetic order."]}}, {"method": "rev-vdW-DF2", "program": "VASP 6.6.1", "qualified_as": {"net spin moment": "in its own antiferromagnetic order"}, "values": {"magnetic order": "antiferromagnetic", "net spin moment": 0.0, "spin moment of Co": 1.86}}, {"method": "revPBE+D3", "program": "our DFT code", "qualified_as": {"net spin moment": "in its own antiferromagnetic order"}, "caution": "Some of these results are doubtful; see the notes after them.", "values": {"magnetic order": "antiferromagnetic", "net spin moment": 0.0, "spin moment of Co": 1.88}, "vCPU_hours": 1.3, "longest_run": "Our DFT code, revPBE+D3 single point with band energies (16 atoms, 300 k-points, bands at 142 k-points, spin-polarised): 59 s on 16 vCPUs (AMD EPYC)", "notes_on_the_results": {"notes": ["D3's coefficients change steeply with this crystal's size, which may have given it a false cell, energy, modulus or magnetic order."]}}, {"method": "rVV10", "program": "VASP 6.6.1", "qualified_as": {"net spin moment": "in its own antiferromagnetic order"}, "values": {"magnetic order": "antiferromagnetic", "net spin moment": 0.0, "spin moment of Co": 1.94}}, {"method": "vdW-DF-cx", "program": "VASP 6.6.1", "qualified_as": {"net spin moment": "in its own antiferromagnetic order"}, "values": {"magnetic order": "antiferromagnetic", "net spin moment": 0.0, "spin moment of Co": 1.83}}, {"method": "vdW-DF2", "program": "VASP 6.6.1", "qualified_as": {"net spin moment": "in its own antiferromagnetic order"}, "caution": "Some of these results are doubtful; see the notes after them.", "values": {"magnetic order": "antiferromagnetic", "net spin moment": 0.0, "spin moment of Co": 2.06}, "notes_on_the_results": {"notes": ["By our own fit to the orders' energies, the couplings compete. So a non-collinear order, which this search leaves out, may be lower."]}}, {"method": "vdW-DF3-opt2", "program": "VASP 6.6.1", "qualified_as": {"net spin moment": "in its own antiferromagnetic order"}, "values": {"magnetic order": "antiferromagnetic", "net spin moment": 0.0, "spin moment of Co": 1.84}}], "meta-GGAs": [{"method": "LAK", "program": "VASP 6.6.1", "qualified_as": {"net spin moment": "in its own antiferromagnetic order"}, "values": {"magnetic order": "antiferromagnetic", "net spin moment": 0.0, "spin moment of Co": 2.41}}, {"method": "MS2", "program": "VASP 6.6.1", "qualified_as": {"net spin moment": "in its own antiferromagnetic order"}, "values": {"magnetic order": "antiferromagnetic", "net spin moment": 0.0, "spin moment of Co": 2.25}}, {"method": "OFR2", "program": "VASP 6.6.1", "qualified_as": {"net spin moment": "in its own antiferromagnetic order"}, "caution": "Some of these results are doubtful; see the notes after them.", "values": {"magnetic order": "antiferromagnetic", "net spin moment": 0.0, "spin moment of Co": 2.06}, "notes_on_the_results": {"notes": ["By our own fit to the orders' energies, the couplings compete. So a non-collinear order, which this search leaves out, may be lower."]}}, {"method": "r²SCAN", "program": "our DFT code", "qualified_as": {"net spin moment": "in its own antiferromagnetic order"}, "values": {"magnetic order": "antiferromagnetic", "net spin moment": 0.0, "spin moment of Co": 2.25}, "vCPU_hours": 0.76, "longest_run": "Our DFT code, r²SCAN single point with band energies (16 atoms, 128 k-points, bands at 143 k-points, spin-polarised): 54 s on 16 vCPUs (AMD EPYC)"}, {"method": "r²SCAN", "program": "VASP 6.6.1", "qualified_as": {"net spin moment": "in its own antiferromagnetic order"}, "values": {"magnetic order": "antiferromagnetic", "net spin moment": 0.0, "spin moment of Co": 2.25}}, {"method": "r²SCAN", "program": "ABINIT 10.8.3", "qualified_as": {"net spin moment": "in its own antiferromagnetic order"}, "values": {"magnetic order": "antiferromagnetic", "net spin moment": 0.0, "spin moment of Co": 2.25}}, {"method": "r²SCAN+D3", "program": "our DFT code", "qualified_as": {"net spin moment": "in its own antiferromagnetic order"}, "values": {"magnetic order": "antiferromagnetic", "net spin moment": 0.0, "spin moment of Co": 2.21}, "vCPU_hours": 0.72, "longest_run": "Our DFT code, r²SCAN+D3 single point with band energies (16 atoms, 144 k-points, bands at 143 k-points, spin-polarised): 47 s on 16 vCPUs (AMD EPYC)"}, {"method": "r²SCAN+D4", "program": "our DFT code", "qualified_as": {"net spin moment": "in its own antiferromagnetic order"}, "values": {"magnetic order": "antiferromagnetic", "net spin moment": 0.0, "spin moment of Co": 2.22}, "vCPU_hours": 1.0, "longest_run": "Our DFT code, r²SCAN+D4 single point with band energies (16 atoms, 144 k-points, bands at 143 k-points, spin-polarised): 90 s on 16 vCPUs (Intel Xeon)"}, {"method": "r²SCAN+rVV10", "program": "our DFT code", "qualified_as": {"net spin moment": "in its own antiferromagnetic order"}, "values": {"magnetic order": "antiferromagnetic", "net spin moment": 0.0, "spin moment of Co": 2.22}, "vCPU_hours": 1.1, "longest_run": "Our DFT code, r²SCAN+rVV10 single point with band energies (16 atoms, 144 k-points, bands at 41 k-points, spin-polarised): 67 s on 16 vCPUs (Intel Xeon)"}], "functionals with a Hubbard U": [{"method": "PBE+U", "program": "our DFT code", "qualified_as": {"net spin moment": "in its own antiferromagnetic order"}, "values": {"magnetic order": "antiferromagnetic", "net spin moment": 0.0, "spin moment of Co": 2.36}, "vCPU_hours": 1.3, "longest_run": "Our DFT code, PBE+U single point with band energies (16 atoms, 300 k-points, bands at 142 k-points, spin-polarised): 2.0 min on 16 vCPUs (Intel Xeon)"}, {"method": "PBEsol with its own U and V", "program": "our DFT code", "structure_from": "r²SCAN", "calculation": "linear response for U and V", "magnetic_order_of_its_ground_state": "antiferromagnetic", "values": {"spin moment of Co": 2.46}, "vCPU_hours": 3.0, "longest_run": "Our DFT code, PBEsol+U+V self-consistent Hubbard parameters by DFPT with ground states and bands (16 atoms, 6 k-points, 3-point q-mesh, spin-polarised): 5.6 min on 32 vCPUs (AMD EPYC)"}, {"method": "r²SCAN with its own U and V", "program": "our DFT code", "structure_from": "r²SCAN", "calculation": "linear response for U and V in r²SCAN", "magnetic_order_of_its_ground_state": "antiferromagnetic", "values": {"spin moment of Co": 2.58}, "vCPU_hours": 113, "longest_run": "Our DFT code, r²SCAN+U+V self-consistent Hubbard parameters by finite-difference linear response in the cell and a supercell, with ground states and bands (128 atoms, 3 k-points, spin-polarised): 1.9 h on 60 vCPUs (AMD EPYC)"}], "hybrid functionals": [{"method": "B3LYP", "program": "our DFT code", "qualified_as": {"net spin moment": "in its own antiferromagnetic order"}, "values": {"magnetic order": "antiferromagnetic", "net spin moment": 0.0, "spin moment of Co": 2.47}, "vCPU_hours": 5.2, "longest_run": "Our DFT code, B3LYP single point (16 atoms, 32 k-points, spin-polarised): 4.3 min on 16 vCPUs (Intel Xeon)"}, {"method": "HSE06", "program": "our DFT code", "qualified_as": {"net spin moment": "in its own antiferromagnetic order"}, "values": {"magnetic order": "antiferromagnetic", "net spin moment": 0.0, "spin moment of Co": 2.51}, "vCPU_hours": 4.2, "longest_run": "Our DFT code, HSE06 single point (16 atoms, 32 k-points, spin-polarised): 3.6 min on 16 vCPUs (AMD EPYC)"}, {"method": "HSE06+D3", "program": "our DFT code", "qualified_as": {"net spin moment": "in its own antiferromagnetic order"}, "caution": "Some of these results are doubtful; see the notes after them.", "values": {"magnetic order": "antiferromagnetic", "net spin moment": 0.0, "spin moment of Co": 2.47}, "vCPU_hours": 5.1, "longest_run": "Our DFT code, HSE06+D3 single point (16 atoms, 32 k-points, spin-polarised): 4.0 min on 16 vCPUs (AMD EPYC)", "notes_on_the_results": {"notes": ["D3's coefficients change steeply with this crystal's size, which may have given it a false cell, energy, modulus or magnetic order."]}}, {"method": "HSEsol", "program": "our DFT code", "qualified_as": {"net spin moment": "in its own antiferromagnetic order"}, "values": {"magnetic order": "antiferromagnetic", "net spin moment": 0.0, "spin moment of Co": 2.45}, "vCPU_hours": 14, "longest_run": "Our DFT code, HSEsol relaxation (16 atoms, 32 k-points, spin-polarised, 4 steps): 27 min on 16 vCPUs (Intel Xeon)"}, {"method": "PBE0", "program": "our DFT code", "qualified_as": {"net spin moment": "in its own antiferromagnetic order"}, "values": {"magnetic order": "antiferromagnetic", "net spin moment": 0.0, "spin moment of Co": 2.51}, "vCPU_hours": 5.4, "longest_run": "Our DFT code, PBE0 single point (16 atoms, 32 k-points, spin-polarised): 4.6 min on 16 vCPUs (AMD EPYC)"}, {"method": "r²SCAN0", "program": "our DFT code", "qualified_as": {"net spin moment": "in its own antiferromagnetic order"}, "values": {"magnetic order": "antiferromagnetic", "net spin moment": 0.0, "spin moment of Co": 2.58}, "vCPU_hours": 6.1, "longest_run": "Our DFT code, r²SCAN0 relaxation (16 atoms, 32 k-points, spin-polarised, 5 steps): 6.1 min on 16 vCPUs (Intel Xeon)"}, {"method": "r²SCANh", "program": "our DFT code", "qualified_as": {"net spin moment": "in its own antiferromagnetic order"}, "values": {"magnetic order": "antiferromagnetic", "net spin moment": 0.0, "spin moment of Co": 2.42}, "vCPU_hours": 5.1, "longest_run": "Our DFT code, r²SCANh single point with band energies (16 atoms, 24 k-points, bands at 7 k-points, spin-polarised): 5.5 min on 16 vCPUs (Intel Xeon)"}]}, "without_a_value": [{"methods": ["SCAN in VASP"], "why": "Our set-up doesn't run it."}, {"methods": ["revTPSS in VASP"], "why": "Our set-up doesn't run it."}, {"methods": ["r²SCAN-L in VASP"], "why": "Our set-up doesn't run it."}]}